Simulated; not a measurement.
{"formula": "SrPtSnGe2", "space_group": "I4mm", "property": "plasma frequency and Fermi velocity", "method": {"name": "r²SCAN", "program": "The DFT code and BoltzTraP2 26.3.1", "known_error": "In our tests on 28 metals, its plasma frequencies missed the measured ones by 13% in the median and were mostly too high, most of all in the magnets Fe and FeSn, at 1.7 and 2.6 times the measured."}, "notes": ["BoltzTraP2 interpolated the bands from 399 irreducible k-points. The sums over the Fermi surface are at 300 K, without spin–orbit coupling. The plasma frequency is Drude's, unscreened. All electrons are taken to have one mean free path λ, which isn't calculated. Correlations that make electrons heavier are left out."], "structure": {"cell": {"a": 4.655, "c": 10.412}, "sites": [["Sr", "2a", 0, 0, 0], ["Pt", "2a", 0, 0, 0.3472], ["Sn", "2a", 0, 0, 0.601], ["Ge", "4b", 0, 0.5, 0.2539]], "relaxed_in": "r²SCAN", "starting_structure": "a calculated one from the Open Quantum Materials Database"}, "values": {"plasma_frequency_eV": 5.09, "rms_fermi_velocity_1e5_m_per_s": 8.18, "resistivity_times_mean_free_path_1e-16_ohm_m2": 16.4, "lowest_plasma_frequency_eV": 4.26, "highest_plasma_frequency_eV": 5.46, "resistivity_times_mean_free_path_along_best_axis_1e-16_ohm_m2": 14.7, "resistivity_times_mean_free_path_along_worst_axis_1e-16_ohm_m2": 20.9}, "ground_state": {"method": "r²SCAN", "program": "dft", "energy_above_hull_meV_per_atom": 32, "magnetic_order": "none"}, "notes_on_the_results": {"notes": ["The plasma frequency is 5.46 eV in the ab plane and 4.26 along c, with a root mean square of 5.09. On their own k-mesh, these sums have 0.33 states per eV and atom at the Fermi level.", "The resistivity times λ is 14.7 × 10⁻¹⁶ Ω m² in the ab plane and 20.9 along c, with a harmonic mean of 16.4."]}, "run_times": {"this_property": ["r²SCAN single point with band energies, 4 runs (5 atoms, 400 k-points): from 13 s (bands at 66 k-points) to 39 s (bands at 320 k-points) on 4 vCPUs (AMD EPYC), summing to 1.9 min.", "r²SCAN single point with band energies (5 atoms, 400 k-points, bands at 399 k-points): 8 s on 16 vCPUs (AMD EPYC).", "BoltzTraP2, band interpolation and Boltzmann transport, 3 runs (5 atoms, 3 bands): from 9 s (66 irreducible k-points) to 11 s (180 irreducible k-points) on 4 vCPUs (AMD EPYC), summing to 30 s.", "Together these used 12 vCPU-minutes."]}}